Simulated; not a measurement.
{"formula": "SrScAu2", "space_group": "P4/mmm", "property": "electric field gradients and quadrupole couplings", "method": {"name": "r²SCAN", "program": "dft", "known_error": "These runs use's own PAW data, which differ from the ground state's."}, "notes": ["The gradients are for atoms at rest. Vzz is the tensor's principal value of largest size. A coupling is the size of eQVzz/h, for the isotope's tabulated quadrupole moment Q (Stone, IAEA, INDC(NDS)-0833, 2021).", "Spin–orbit coupling is left out, which can move the gradients at and beside Au. In our tests it moved some heavy elements' by next to nothing, and Bi's in Bi₂Se₃ by over half."], "caution": "Some of these results are doubtful; see the notes after them.", "structure": {"cell": {"a": 3.529, "c": 7.412}, "sites": [["Sr", "1a", 0, 0, 0], ["Sc", "1b", 0, 0, 0.5], ["Au", "2h", 0.5, 0.5, 0.301]], "relaxed_in": "r²SCAN", "starting_structure": "a calculated one from the Alexandria database"}, "values": {"sites": {"Sr": {"Vzz_1e21_V_per_m2": -7.39, "asymmetry": 0.0, "isotope": "87Sr", "quadrupole_coupling_size_MHz": 54.5, "highest_NQR_line_MHz": 9.09}, "Sc": {"Vzz_1e21_V_per_m2": 1.5, "asymmetry": 0.0, "isotope": "45Sc", "quadrupole_coupling_size_MHz": 7.95, "highest_NQR_line_MHz": 1.7}, "Au": {"Vzz_1e21_V_per_m2": -7.7, "asymmetry": 0.0, "Vzz_axis": "along c (towards a neighbouring Au)", "isotope": "197Au", "quadrupole_coupling_size_MHz": 102, "highest_NQR_line_MHz": 50.9}}}, "ground_state": {"method": "r²SCAN", "program": "dft", "energy_above_hull_meV_per_atom": 63, "magnetic_order": "none"}, "notes_on_the_results": {"notes": ["By Löwdin's projections in the DFT code, Au's d orbitals hold 9.64 electrons, and dxy + dx²−y² − (dxz + dyz)/2 − dz² is 0.00, with z along the axis of Vzz. These counts move charge from anions to cations, so they compare only between sites with like neighbours, and to about 0.03 electron. A positive imbalance makes Vzz more positive, but uneven p orbitals, which aren't counted, often outweigh it.", "The gradient at Au is less sure than the known error says. Those of linear gold(I) were 11 to 38% too small, and those of square-planar gold(III) up to 1.9 mm/s off, most of all where the measured one is near zero.", "At Sr and Sc, a coarser mesh of k-points may change the gradient by up to a quarter, or by 0.04 × 10²¹ V/m² where it is small."]}, "run_times": {"this_property": ["r²SCAN single point with electric field gradients (4 atoms, 11,250 k-points): 94 s on 4 vCPUs (Intel Xeon).", "r²SCAN single point with electric field gradients on a coarser k-mesh as a check (4 atoms, 4,332 k-points): 48 s on 4 vCPUs (Intel Xeon).", "r²SCAN single point (4 atoms, 2,366 k-points): 22 s on 4 vCPUs (Intel Xeon).", "Together these used 11 vCPU-minutes."]}}